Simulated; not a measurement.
{"formula": "Rb4PuF10", "space_group": "C2/m", "property": "relaxed structure and formation energy", "method": {"name": "r²SCAN+U (U = 1 eV on Pu)", "program": "dft", "known_error": "On 18 oxides and halides of Np and Pu in our tests, each left out of the fit of its elements' energies, it missed measured formation enthalpies by 0.04 eV per atom on average, but, partly against estimated enthalpies, it put some halides 0.05 to 0.27 too low."}, "notes": ["A learned potential took the relaxation's first steps, and DFT finished it. No distortion of lower symmetry was looked for, except any that an order of spins or orbitals brings, so the crystal may be unstable against one.", "The values with spin–orbit coupling rest on a further run, with no atom moved and the spins started along c. All the others leave it out.", "The hull is built from a list of measured and predicted phases of these elements, in the same method. Most of those were relaxed by a learned potential and then loosely by DFT, which in a few left the potential's cell as it was.", "The energies of the metals with a U, and of O₂, F₂ and Cl₂, each have a shift that is fitted to measured formation enthalpies.", "The density takes Pu's mass number as 244.", "A label such as Rb1 counts that element's sites, in the structure's order.", "The formation energy is relative to bcc Rb, Pu's fitted energy and F₂'s fitted energy.", "The moments on plutonium are the spins alone, without the orbital moment, which opposes the spin and is usually as large or larger. The real moments on plutonium, and their order, may be quite different, or they may vanish.", "Plutonium has no stable isotope, so this crystal is radioactive.", "Its gap is called direct or indirect in the zone of the magnetic cell, which is twice as large as the crystal's primitive cell and folds its bands.", "The formation energy isn't corrected for spin–orbit coupling.", "In our tests on NpO₂ and PuO₂, the gap in r²SCAN+U was 0.9 to 1.4 eV too narrow (against the measured gaps in McCleskey et al., J. Appl. Phys. 113, 013515, 2013).", "With spin–orbit coupling a gap in r²SCAN+U is usually too narrow, so it needn't be nearer the real one than the gap without.", "r²SCAN+U can choose the wrong magnetic order, or give one to a crystal that really has none."], "caution": "Some of these results are doubtful; see the notes after them.", "values": {"formation_energy_eV_per_atom": -3.017, "energy_above_hull_meV_per_atom": 21, "band_gap_eV": 1.88, "gap_is_direct": true, "least_direct_gap_eV": 1.88, "density_g_per_cm3": 4.36, "volume_Å3_per_atom": 19.69, "magnetic_order": "antiferromagnetic", "kind_of_order_is_decided_in_this_method": false, "net_moment_μB_per_formula_unit": 0.0, "band_gap_with_spin_orbit_eV": 1.71, "dimensions_of_bonding": 3, "is_polar": false, "nearest_neighbours_Å": {"F–F": 2.0, "Pu–F": 2.17, "Rb–F": 2.73}, "neighbours": {"Rb1": "8 F at 2.73 to 2.86 Å", "Rb2": "8 F at 2.83 to 2.98 Å [distorted RbF₈ cube]", "Pu": "8 F (4 at 2.17 and 4 at 2.19 Å) [PuF₈ cube]", "F1": "1 F at 2.00 Å and 4 Rb (2 at 2.73 and 2 at 2.98 Å)", "F2": "1 Pu at 2.17 Å and 3 Rb (1 at 2.76, 1 at 2.86 and 1 at 2.88 Å)", "F3": "1 Pu at 2.19 Å and 3 Rb (1 at 2.81, 1 at 2.83 and 1 at 2.92 Å)"}, "lowest_mixture_of_other_formulas": [{"formula": "Rb3PuF8", "space_group": "I4/mmm", "share_of_atoms": 0.8, "formation_energy_eV_per_atom": -3.284, "structure_is_from": "OQMD"}, {"formula": "RbF2", "space_group": "I4/mmm", "share_of_atoms": 0.2, "formation_energy_eV_per_atom": -2.052, "structure_is_from": "Alexandria"}], "energy_above_that_mixture_meV_per_atom": 21}, "structure": {"cell": {"a": 13.898, "b": 6.002, "c": 9.672, "beta": 132.94}, "sites": [["Rb", "4i", 0.2221, 0, 0.8377], ["Rb", "4i", 0.3902, 0, 0.5898], ["Pu", "2a", 0, 0, 0], ["F", "4h", 0, 0.1669, 0.5], ["F", "8j", 0.074, 0.2099, 0.9069], ["F", "8j", 0.1605, 0.2073, 0.2373]], "relaxed_in": "r²SCAN+U (U = 1 eV on Pu)", "before_relaxation": {"source": "a calculated one from the Alexandria database", "space_group": "I4/m", "cell": {"a": 10.009, "c": 6.267}, "sites": [["Rb", "8h", 0.1981, 0.4004, 0], ["Pu", "2a", 0, 0, 0], ["F", "4d", 0, 0.5, 0.25], ["F", "16i", 0.084, 0.1552, 0.1991]]}}, "notes_on_the_results": {"notes": ["The crystal's relaxation began in space group I4/m with 15 atoms in the primitive cell, and didn't keep that symmetry.", "Another structure of this formula, one from Alexandria in space group I4/m, lies 27 meV per atom above the crystal.", "The magnetic order is undecided, since the lowest states are too close to rank with confidence.", "The gap depends on the order: in r²SCAN+U and on the same k-points, another state, with a net moment of 4.0 μB per formula unit, has a gap that is 0.07 eV narrower.", "Against the structure on which the magnetic orders were first compared, the lowest one's relaxation strains the crystal by up to 3.2% and shifts atoms by up to 0.50 Å.", "Occupations of the f shells' natural orbitals, out of 1 for each spin, with U = 1 eV on Pu: Pu, majority 0.98 × 3, 0.22, 0.19 × 2, 0.18 and minority 0.20, 0.12 × 3, 0.06 × 3. These 5f orbitals are found without spin–orbit coupling, which would mix them, so the real states are combinations of them.", "The electrons with a U may settle in several states, and this is the lowest that a search found in this cell."]}, "run_times": {"relaxation_and_ground_state": ["The learned potential PET-OMat, first guess at the structure, which DFT may not use (15 atoms): 9 s on 4 vCPUs (Intel Xeon).", "r²SCAN+U single point, 17 runs: from 32 s (15 atoms, 24 k-points, spin-polarised, light settings) to 87 s (30 atoms, 12 k-points, spin-polarised, light settings) on 4 vCPUs (Intel Xeon), summing to 16 min.", "r²SCAN+U single point, 22 runs (spin-polarised): from 8 s (30 atoms, 12 k-points, light settings) to 8.5 min (60 atoms, 48 k-points, light settings) on 16 vCPUs, summing to 37 min.", "r²SCAN+U search for the lowest filling of the orbitals, 2 runs (15 atoms, spin-polarised, light settings): 2.5 min (12 k-points) and 5.8 min (3×3×3 k-mesh) on 4 vCPUs (Intel Xeon).", "r²SCAN+U search for the lowest filling of the orbitals (30 atoms, 8 k-points, spin-polarised, light settings): 9 s on 16 vCPUs (AMD EPYC).", "r²SCAN+U relaxation, 4 runs (spin-polarised): from 2.8 min (15 atoms, 36 k-points, 8 steps) to 14 min (60 atoms, 32 k-points, 9 steps) on 16 vCPUs, summing to 23 min.", "r²SCAN+U single point with band energies, 3 runs (30 atoms, spin-polarised): from 46 s (12 k-points, bands at 13 k-points) to 3.9 min (75 k-points, bands at 108 k-points) on 16 vCPUs (Intel Xeon), summing to 7.0 min.", "r²SCAN+U+SOC single point with band energies (30 atoms, 12 k-points, bands at 13 k-points): 7.6 min on 16 vCPUs (Intel Xeon).", "r²SCAN+U+SOC single point with band energies (30 atoms, 12 k-points, with a search for the band edges over many further k-points): 35 min on 32 vCPUs (Intel Xeon).", "Together these used 40 vCPU-hours."]}}